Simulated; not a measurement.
{"property": "capture of carriers at a defect's level", "host": "polar orthorhombic HfO₂", "formula": "HfO2", "space_group": "Pca2_1", "defect": "a vacancy of Hf", "symbol": "v_Hf", "level": "(-2/-3)", "method": "Every value is calculated by DFT, and not measured, in our plane-wave PAW DFT code. Each is under its method's name: the screened hybrid HSE06; DD-r²SCAN, which is r²SCAN with a share of 1/ε∞ = 0.212 of unscreened exact exchange; the middle-range hybrid HISS; or plain r²SCAN, whose gap is too narrow. The cell has 144 sites, on r²SCAN's lattice, with one mean-value k-point and smooth cutoffs centred on 510 eV (HSE06 and HISS) and 540 eV (DD-r²SCAN and r²SCAN). Each charge's start came from a search of many sites, shapes and spins in r²SCAN and HSE06, on an earlier build. HSE06 relaxed those starts. To find two states that a downhill path joins, one charge's structure is then given the other charge and relaxed. Each method relaxed both states at those spins, and followed each along the line through the minima, with closed shells kept unpolarised. Lower electronic states were searched for at both minima's structures, and not at the other points. The points take a looser SCF tolerance than the default, which moved a test's energy by under 0.2 meV. Where the carrier leaves its orbital on the defect, the difference of the two curves is extended as a straight line. Levels have Kumagai and Oba's correction (Phys. Rev. B 89, 195205), and count from that method's own band edges. The ions beyond the cell are added, as a second vibration that a point charge displaces, to the relaxation energies, Huang–Rhys factors, light, barriers and cross-sections. Cross-sections follow Alkauskas, Yan and Van de Walle (Phys. Rev. B 90, 075202), on each method's anharmonic curves. All take HSE06's electron–phonon coupling with the bands within 26 meV of the edge, uncorrected for the cell's charge, and a point charge's Sommerfeld factor at HSE06's harmonic mean mass. That analysis is by our own code. There is no spin–orbit coupling, dispersion term, vibrational entropy or narrowing of the gap by vibrations.", "lab_check": {"result": "This kind missed most of the marks that were set before it was compared with measurements. Only its levels passed. The figures are HSE06's, mostly for Si, Ge and GaN, and no gate oxide or silicon nitride was checked.", "levels": "Passed in HSE06 and DD-r²SCAN, and missed in the other two. 55 of 57 were found, and missed by 0.13 eV on average (10% of the gap), and by up to 0.67. DD-r²SCAN's missed by 0.13, HISS's by 0.18 and r²SCAN's by 0.28. Differences within a host missed by 0.14 eV, which is 90% of their mean size, though those over 0.2 eV had the right sign in 93% of pairs. The only three in oxides (Ga₂O₃ and ZnO) were all about 0.4 eV too shallow (34 to 71% of their depth). HSE06's gaps of GaN and AlN are 8% too narrow, and the other hybrids' 5 to 16% too wide. Oxides' gaps may be further off.", "relaxation_energies": "Missed. 20 were too large by 0.17 eV on average (53% of the measured mean), as an offset and not a factor, and the other hybrids' were larger still. In GaN about 0.07 eV of that comes from how the measured ones are defined. Changes within a host were good to 28%, and those over 0.1 eV had the right sign in 96% of pairs. Ten phonon energies were 37% too low, largely as they leave out the ions beyond the cell.", "light": "Missed. All 16 energies were too low, by 0.45 eV on average (17%; DD-r²SCAN's missed by 12% and HISS's by 11%) and by up to 1.3 in ZnO, though changes over 0.2 eV within a host all had the right sign. Ten widths in GaN were within 11% on average, but their order was unreliable.", "cross_sections": "Missed badly. 30 of 44 got a value. The 16 that release under three times their relaxation energy were off by a median factor of 10, and by up to 10⁵. The other 14 were off by a median factor of about 6,000, and by up to 10¹⁰ or more, nearly all too low, as were all 7 at attractive centres.", "barriers": "Missed. The cross-sections' own had a value for only 11, which missed by 0.02 eV on average, or as much as their size. Of the 16 classical barriers on the curves, 8 were under 0.1 eV, and the rest were 0.12 to 2.3 eV. So a high barrier or a small cross-section here doesn't show that the real capture is slow."}, "known_error": "A random sample, of 69 levels of 25 defects, was repeated in HSE06 in a cell about twice as large, at one k-point. In gaps over 2 eV the levels moved by 0.3% of the gap on average, the relaxation energies by 1.5% of their mean and the barriers by 5% of theirs. In narrower gaps those were 1.3%, 7% and 27%, the last mostly in a few cases. Cross-sections typically moved under twofold, but at worst by over 10⁵ (in Ge). By the later, fuller set of those repeats, about one in nine distances between the minima, and one in seven Huang–Rhys factors, moved by 10% or more. Searching 26 crossings in all coordinates changed their barriers by about 20% of their mean, and lowered 5 by over 0.1 eV. In a small cell, VASP's HSE06 repeated 172 sums of the two relaxation energies to 0.3% of their mean in the wider gaps, and to 0.5% in the narrower. In one more it ended in another electronic state, and was 55% higher. A barrier that rests on an extended curve is rough. Searching 61 defects again, with three times the random moves, found a lower state at 7 of their 183 stable charges (4%).", "definitions": "Q is the mass-weighted distance along the straight line from the higher charge's minimum (x = 0) to the lower's (x = 1). A charge's relaxation energy is its energy at the other's structure above its own minimum. Its phonon energy is from the cell's curvature along Q about that minimum, and its Huang–Rhys factor counts the phonons in its relaxation. A barrier on the curves is the least classical energy at which the two states meet, with the carrier at its band's edge. Tunnelling or a crossing off the line can make a real activation energy far lower, and a repulsive centre's field adds to it. Marcus's is (released − λ)²/4λ, for the mean relaxation energy λ, where the two are within twofold. A capture is inverted if it releases more than the final charge's relaxation energy. Light's energies are vertical ones, between the level and that band's edge. They're given where they lie in the gap and both charges keep the carrier on the defect, and don't show that it glows. A width is at half height, for a Gaussian. It takes one vibration along the line for all those in the cell, and so is narrower than they would give wherever soft and stiff ones both take part. A cross-section is for direct capture by many phonons alone, into one final structure, and is the coefficient over √(3kT/m), with the density-of-states mass. It leaves out capture through excited or hydrogen-like states, other vibrations, Auger capture and light, so a real one can be far larger. The carrier is taken to be in its band, though many oxides trap holes by themselves. A host's atom between the sites, with an empty site beside it, has sometimes just swung aside by about 1 Å, with its bonds whole. A small v is a vacancy.", "notes_with_values_in_HSE06_unless_they_name_another_method": ["Some of these results are doubtful; see the notes after them."], "band_gap_eV": {"HSE06": 6.09, "DD-r²SCAN": 6.88, "HISS": 6.97, "r²SCAN": 4.94}, "level_above_valence_band_eV": {"HSE06": 1.67, "DD-r²SCAN": 1.84, "HISS": 2.18, "r²SCAN": 0.65}, "distance_between_the_minima_u½Å": {"HSE06": 7.52, "DD-r²SCAN": 7.52, "HISS": 8.04, "r²SCAN": 5.2}, "longest_move_of_an_atom_Å": {"HSE06": 0.79, "DD-r²SCAN": 0.81, "HISS": 0.95, "r²SCAN": 0.43}, "part_of_each_relaxation_energy_from_ions_beyond_the_cell_eV": 0.29, "states": [{"charge": -2, "net_spin_μB": 0, "structure_in_HSE06": "One O lies between the sites, with 1 O at 1.45 Å and 3 Hf at 2.10 to 2.89 Å. A 7-fold site of Hf is empty, 3.04 Å from the O. A 3-fold site of O is empty, 1.02 Å from the O. The two empty sites are 2.03 Å apart. Of the host's other atoms, these have drawn together: O–Hf from 3.25 to 2.37 Å.", "relaxation_energy_eV": {"HSE06": 2.21, "DD-r²SCAN": 2.33, "HISS": 3.02, "r²SCAN": 1.07}, "phonon_energy_meV": {"HSE06": 35, "DD-r²SCAN": 35, "HISS": 37, "r²SCAN": 43}, "Huang_Rhys_factor": {"HSE06": 59.0, "DD-r²SCAN": 61.0, "HISS": 78.0, "r²SCAN": 22.0}}, {"charge": -3, "net_spin_μB": 1, "structure_in_HSE06": "A 7-fold site of Hf is empty.", "relaxation_is_a_rough_one_from_an_extended_curve_in": "r²SCAN", "relaxation_energy_eV": {"HSE06": 4.63, "DD-r²SCAN": 4.83, "HISS": 5.18, "r²SCAN": 3.8}, "phonon_energy_meV": {"HSE06": 24, "DD-r²SCAN": 24, "HISS": 25, "r²SCAN": 27}, "Huang_Rhys_factor": {"HSE06": 190.0, "DD-r²SCAN": 190.0, "HISS": 200.0, "r²SCAN": 130.0}}], "electron_capture": {"reaction": "v_Hf(-2) + e⁻ → v_Hf(-3)", "centre": "repulsive", "energy_released_eV": {"HSE06": 4.42, "DD-r²SCAN": 5.04, "HISS": 4.79, "r²SCAN": 4.28}, "barrier_rests_on_an_extended_curve_in": "HSE06, DD-r²SCAN, HISS and r²SCAN", "barrier_on_the_curves_eV": {"HSE06": 0.01, "DD-r²SCAN": 0.0, "HISS": 0.02, "r²SCAN": "0.0 to 0.9, by where the extension begins"}, "Marcus's_barrier_eV": {"HISS": 0.03}, "emitted_light_eV": {"DD-r²SCAN": 0.2}, "no_cross_section": "No usable electron–phonon coupling was obtained."}, "hole_capture": {"reaction": "v_Hf(-3) + h⁺ → v_Hf(-2)", "centre": "attractive", "energy_released_eV": {"HSE06": 1.67, "DD-r²SCAN": 1.84, "HISS": 2.18, "r²SCAN": 0.65}, "Marcus's_barrier_eV": {"HISS": 0.23}, "absorbed_light_that_frees_the_carrier_eV": {"DD-r²SCAN": 6.67}, "doubts_on_the_cross_section": "The coupling along the line is very weak, as it is where symmetry forbids it, so other vibrations, or a band just past the edge, may carry the capture. The coupling was taken at a minimum beyond the stretch over which the curves follow one orbital, so it may be another orbital's. An attractive centre often captures much faster through its hydrogen-like states.", "direct_multiphonon_cross_section_at_300_K_cm²": {"HSE06": 4.5e-17, "DD-r²SCAN": 1.6e-16, "HISS": 1.5e-18}, "its_range_among_the_hybrids_in_decades": 2.0, "in_HSE06": {"coupling_eV_per_u½Å": 0.001, "coupling_taken_at": "v_Hf(-2)", "Sommerfeld_factor_at_300_K": 31.0, "coefficient_at_300_K_cm³_per_s": 2.8e-10, "cross_section_cm²": {"150 K": 4.5e-18, "450 K": 1.2e-16}, "its_activation_energy_near_300_K_eV": 0.07}}, "agreement_between_methods": {"the_level_lies": {"in the gap's lower half": "HSE06, DD-r²SCAN, HISS and r²SCAN"}, "the_lower_barrier_on_the_curves_is": {"the electron's": "HSE06, DD-r²SCAN and HISS"}, "the_electron's_capture_is": {"not inverted": "HSE06 and HISS", "inverted": "DD-r²SCAN and r²SCAN"}, "the_hole's_capture_is": {"not inverted": "HSE06, DD-r²SCAN, HISS and r²SCAN"}, "range_of_λ_among_the_hybrids_as_percent_of_its_mean": 18}, "atoms_in_HSE06": {"orbital_that_takes_the_carrier": "By Löwdin's projections at x = 0.43 and one k-point, which can make like atoms differ, it has 48% on O1 (mostly p) and 39% on O2 (mostly p), and 1% on the half of the atoms that is furthest from the defect.", "bonds_and_near_distances_that_change_most_Å_from_-2_to_-3": ["O5–O1 5.308 → 4.536", "O13–Hf1 2.370 → 3.121", "O2–O1 1.454 → 2.205", "O6–O1 4.894 → 4.176", "O1–O4 4.236 → 3.663", "O2–Hf1 2.641 → 2.162", "Hf3–O1 2.886 → 3.199", "Hf2–O3 3.009 → 3.131", "O10–Hf1 2.365 → 2.247"], "columns": "atom | place at x = 0, in Å from the defect's middle | move to x = 1, in Å | moments at x = 0 and 1, in μB | Bader charges likewise", "nearest_atoms": ["O1 | 0.57 1.18 -0.34 | -0.43 -0.63 0.20 | 0.00 0.76 | -0.71 -0.83", "O2 | 0.78 2.57 -0.68 | 0.10 -0.03 -0.04 | 0.00 0.16 | -0.78 -1.32", "Hf1 | 2.27 1.05 0.88 | -0.28 0.19 -0.28 | 0.00 0.01 | 2.75 2.76", "Hf2 | -0.49 1.24 -2.16 | 0.07 0.00 0.10 | 0.00 0.01 | 2.76 2.76", "O3 | -2.42 -0.27 -0.41 | -0.10 -0.06 0.06 | 0.00 0.01 | -1.33 -1.30", "O4 | 0.83 -2.46 1.82 | 0.00 -0.01 0.00 | 0.00 0.00 | -1.32 -1.33", "O5 | -2.01 -2.91 1.87 | 0.00 0.00 0.00 | 0.00 0.00 | -1.34 -1.34", "O6 | -1.97 -2.98 -0.87 | 0.00 -0.01 0.00 | 0.00 0.00 | -1.35 -1.36", "O7 | 0.98 -2.55 -0.87 | 0.01 -0.01 0.01 | 0.00 0.00 | -1.34 -1.33", "O8 | -1.25 -0.45 2.76 | 0.03 -0.04 0.04 | 0.00 0.00 | -1.31 -1.31", "O9 | -1.73 2.30 -0.79 | -0.01 0.00 0.00 | 0.00 0.00 | -1.40 -1.40", "O10 | 0.77 2.62 1.81 | -0.05 0.03 -0.01 | 0.00 0.00 | -1.41 -1.41", "O11 | 1.31 0.21 -2.75 | 0.05 0.03 0.04 | 0.00 0.00 | -1.38 -1.39", "O12 | 2.75 -0.52 -0.24 | 0.01 0.07 0.06 | 0.00 0.00 | -1.37 -1.39", "Hf3 | -0.72 3.59 0.59 | 0.03 -0.02 -0.06 | 0.00 0.00 | 2.77 2.77", "Hf4 | 2.32 3.62 -2.00 | -0.05 -0.02 0.01 | 0.00 0.01 | 2.76 2.76", "O13 | 3.83 -0.24 2.12 | 0.17 -0.19 0.20 | 0.00 0.00 | -1.42 -1.40"]}, "curves_in_HSE06": {"columns": "x | Q in u½Å | the cell's energy in eV above its own minimum, of v_Hf(-2) | of v_Hf(-3). Brackets mark a point that the curve leaves out, as one charge's electrons are changing their state there or before it, and a dash one that wasn't obtained.", "points": ["-0.45 | -3.37 | 2.645 | –", "-0.35 | -2.63 | 1.441 | –", "-0.25 | -1.86 | 0.636 | –", "-0.15 | -1.15 | 0.218 | (5.009)", "0.00 | 0.00 | 0.000 | (4.333)", "0.14 | 1.08 | 0.133 | 3.132", "0.29 | 2.15 | 0.448 | 2.049", "0.43 | 3.22 | 0.843 | 1.239", "0.57 | 4.30 | 1.231 | 0.671", "0.71 | 5.37 | 1.543 | 0.294", "0.86 | 6.45 | 1.756 | 0.074", "1.00 | 7.52 | 1.919 | 0.000", "1.20 | 9.01 | 2.171 | 0.152", "1.39 | 10.45 | (2.558) | 0.599", "1.60 | 12.00 | – | 1.464", "1.77 | 13.30 | – | 2.658"]}, "host_crystal": {"primitive_cell_Å": ["0.0000 5.0301 0.0000", "0.0000 0.0000 5.0588", "5.2461 0.0000 0.0000"], "supercell_matrix": [[-2, 1, -1], [1, -2, -1], [-1, -2, 1]], "nearest_image_Å": 12.4, "means_over_directions_in_r²SCAN": {"optical_permittivity": 4.71, "static_permittivity": 21.6, "mean_longitudinal_optical_phonon_meV": 81}, "masses_of_one_band_and_valley_in_HSE06": {"electron": {"density_of_states": 1.9, "harmonic_mean": 1.8}, "hole": {"density_of_states": 3.5, "harmonic_mean": 1.9}}}, "notes_on_the_results": {"notes_with_values_in_HSE06_unless_they_name_another_method": ["This v_Hf(-2) lies 0.45 eV above the lowest that was found at that charge, and so is metastable. The level between the two charges' lowest states is at 2.12 eV from the valence band's edge.", "At the other charge's structure v_Hf(-2) has a lower electronic state than the one whose values are given: by 0.94 eV in HSE06 (net spin 0 μB), 1.19 eV in DD-r²SCAN (net spin 2 μB), 1.50 eV in HISS (net spin 2 μB) and 0.55 eV in r²SCAN (net spin 2 μB).", "v_Hf(-3) is never the lowest charge (a negative U), by at least 0.12 eV: -2 and -4 are equal at 2.00 eV from the valence band's edge.", "In HSE06 and HISS the carrier changes its orbital on the defect between the minima. The curves keep to one orbital, so barriers beyond that change are less sure.", "In HSE06, DD-r²SCAN and HISS an atom moves by over 0.6 Å, so one straight vibration describes the change only roughly.", "In r²SCAN an atom ended over 0.25 Å from its start, so the values are for another structure than HSE06's."]}, "run_times": ["HSE06 relaxation and search for lower electronic states in our DFT code, 4 runs (143 atoms): 30 to 80 s each on one H200.", "HSE06 in our DFT code: both charges' relaxations, the points of both curves, and the searches for lower electronic states (143 atoms): 251 s on one H200.", "HSE06 relaxation of the perfect supercell, and band edges in the primitive cell, in our DFT code (144 atoms): 20 s on one H200.", "HSE06 electron–phonon couplings with the band edges in our DFT code (143 atoms): 86 s on one H200.", "DD-r²SCAN in our DFT code: both charges' relaxations, the points of both curves, and the searches for lower electronic states (143 atoms): 393 s on one H200.", "DD-r²SCAN relaxation of the perfect supercell, and band edges in the primitive cell, in our DFT code (144 atoms): 23 s on one H200.", "HISS in our DFT code: both charges' relaxations, the points of both curves, and the searches for lower electronic states (143 atoms): 365 s on one H200.", "HISS relaxation of the perfect supercell, and band edges in the primitive cell, in our DFT code (144 atoms): 46 s on one H200.", "r²SCAN in our DFT code: both charges' relaxations, the points of both curves, and the searches for lower electronic states (143 atoms): 1,244 s on 32 vCPUs (Intel Xeon).", "r²SCAN relaxation of the perfect supercell, and band edges in the primitive cell, in our DFT code (144 atoms): 34 s on 32 vCPUs (AMD EPYC)."]}